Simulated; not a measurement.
{"material": "amorphous SiO₂/largely crystalline HfO₂ with an oxide layer of 75% Ca and 25% Na", "family": "dipole layers between amorphous silica and largely crystalline hafnia", "design": {"dopant": "Ca", "codopant": "Na", "share": 25}, "added_cations_1e14_per_cm2": {"Ca": 5.44, "Na": 1.81}, "method": "Learned potentials made this structure. NEP89 quenched the two films, and PET-MAD relaxed them, and then, with every mass set to 25 u, melted the middle of the stack at 5000 K, held it at 3200 K for 4.5 ps, cooled it to 1400 K in 9 ps and then to 100 K, and relaxed it. r²SCAN at 500 eV (PAW, Γ point, dipole correction) then relaxed it for up to 12 steps, towards 0.12 eV/Å. Atoms tagged 0 stayed where the potentials put them, and those tagged 2 moved as one body. The undoped stacks' and crystalline oxides' values were calculated beforehand in the DFT code, with the same PAW files. A threshold shift is the vacuum step of a blank, which is the same stack with a layer of HfO₂, less this stack's.", "check_against_measurements": "This method missed its check: for six elements, differences between mean shifts were 0.32 V off, where 0.25 was allowed and predicting no change gives 0.44. That supports a large change's direction, and not its size. The other quantities are unchecked. No measured shift was compared for Ca. No measured shift was compared for Na.", "limits": "There is no silicon channel, gate metal or fixed charge, and the layer was put at the interface by hand. The potentials have no explicit long-range electrostatics. PET-MAD's energies favour large dipoles more than r²SCAN's do, so it probably exaggerates differences between layers. The slab's free faces can set its gap. The melt's height is fixed by an assumed volume for each oxide, which the added thickness mostly repeats.", "note": "This is one small glass. Its step scatters from glass to glass by 0.6 to 1.2 V, depending on the layer, so only the mean of many is a prediction. A state's shares are as the DFT code divides it among the atoms, and another division would give other shares.", "zero_of_the_shifts": "The blank only adds HfO₂ to HfO₂, which should shift nothing, yet its vacuum step lies 0.26 ± 0.05 V from that of the stack with no layer, for an unknown cause. So the zero of these shifts is unsure by about that much, and those from the blank were mostly more negative than the measured ones.", "threshold_shift_of_all_cells_V": {"mean": -1.138, "standard_error": 0.086, "cells": 128, "mean_from_the_stack_with_no_layer": -0.874}, "r2SCAN": {"vacuum_step_hafnia_less_silica_eV": -0.467, "slab_gap_eV": 4.076, "highest_filled_state_shares": {"Si": 0.03, "O": 0.95, "Hf": 0.0, "Na": 0.0, "Ca": 0.01}, "lowest_empty_state_shares": {"Si": 0.1, "O": 0.61, "Hf": 0.1, "Na": 0.07, "Ca": 0.13}, "threshold_shift_V": -1.328, "largest_force_left_eV_per_angstrom": 0.083, "dopants": {"Ca": {"effective_coordination_number": 4.6, "oxygen_bond_angstrom": 2.338, "share_of_its_oxygens_on_Si": 0.48, "share_of_its_oxygens_on_Hf": 0.52}, "Na": {"effective_coordination_number": 4.31, "oxygen_bond_angstrom": 2.37, "share_of_its_oxygens_on_Si": 0.44, "share_of_its_oxygens_on_Hf": 0.56}}, "Si_O_Si_bridges": 44, "oxygens_on_one_Si": 8, "O_O_bonds": 0}, "structure_from_the_learned_potentials": {"cell_angstrom": [10.5, 10.5, 29.0], "elements": "Si O O Si O O Si O O O O O O O O O O O Si Si O Si O O O O Si Si O O Si O O Si Si O Si O Si Si O O O O Si Si O O O O O O O Si Si O O O Si Si Si O O Si O O O Si O O O Si O O O O Hf O O O O Hf O O O O Hf O O O O O O Hf O Hf O O Hf O O O O Hf Hf Hf Hf Hf O Hf Hf Hf Hf O Hf Hf Hf O Hf O O O O Hf O Hf O O O O O O O O O O Hf O O Hf O Hf O O O O Na Na Ca Ca Ca Ca O O Ca O Ca O O", "tags": "001001101000110110010000100110111011001001111000011011011100100101110101111211211112112222121222212212221121211121221122111221112212122211222112111111111111111", "positions_angstrom": [[9.808, 4.388, 6.264], [6.827, 3.411, 8.057], [9.966, 7.072, 12.208], [0.954, 9.727, 6.711], [6.502, 7.398, 5.715], [0.393, 7.858, 14.45], [3.005, 4.503, 9.417], [2.878, 5.903, 8.619], [8.512, 7.427, 10.088], [0.759, 0.532, 5.725], [5.803, 4.938, 6.267], [9.678, 7.114, 7.719], [8.393, 5.116, 11.519], [5.015, 10.076, 10.962], [9.866, 4.404, 7.878], [4.9, 6.538, 10.027], [8.964, 1.149, 14.35], [4.779, 7.23, 7.552], [6.358, 0.833, 6.699], [9.963, 0.444, 13.363], [8.28, 4.0, 5.869], [10.03, 7.358, 6.156], [0.396, 3.266, 5.771], [7.738, 0.859, 7.598], [6.247, 4.176, 10.537], [0.888, 8.255, 6.03], [6.811, 3.658, 6.461], [9.349, 6.283, 10.994], [10.174, 1.221, 11.965], [4.859, 0.7, 7.415], [0.096, 4.219, 9.277], [4.139, 8.014, 12.436], [3.799, 3.957, 13.511], [3.263, 0.778, 7.849], [5.803, 3.296, 9.271], [3.115, 4.444, 11.075], [3.914, 7.117, 8.895], [10.159, 9.804, 7.733], [3.271, 3.24, 12.192], [6.037, 6.415, 6.91], [4.265, 3.652, 8.876], [1.023, 0.409, 13.956], [5.886, 1.712, 9.672], [1.619, 3.75, 9.098], [9.612, 7.96, 13.527], [0.844, 1.93, 6.576], [7.196, 6.24, 8.069], [6.655, 10.052, 5.718], [10.175, 5.834, 5.589], [2.596, 10.079, 11.876], [0.006, 5.622, 10.089], [2.39, 1.992, 7.139], [3.275, 8.442, 9.74], [4.626, 1.069, 10.443], [7.415, 8.677, 6.112], [9.418, 9.473, 12.902], [9.848, 3.102, 10.138], [3.329, 0.98, 9.46], [9.21, 0.554, 8.245], [8.287, 7.394, 8.487], [2.381, 0.719, 13.026], [6.299, 2.237, 5.854], [8.869, 8.301, 5.468], [3.718, 9.004, 11.252], [10.222, 1.77, 7.775], [7.882, 2.413, 11.611], [4.426, 2.14, 11.671], [7.306, 3.944, 11.766], [7.6, 8.695, 7.754], [8.925, 0.603, 9.845], [2.43, 9.941, 7.379], [9.219, 1.858, 10.88], [8.119, 2.798, 17.622], [6.052, 2.658, 19.167], [6.258, 5.498, 19.876], [6.208, 9.009, 23.521], [7.287, 7.482, 15.983], [2.706, 9.526, 16.214], [2.71, 9.012, 23.523], [0.432, 2.644, 17.332], [8.225, 7.526, 14.205], [0.934, 7.201, 16.233], [2.724, 6.761, 15.689], [4.455, 6.606, 21.518], [9.706, 2.709, 19.596], [4.393, 0.389, 17.823], [4.453, 2.608, 23.095], [9.706, 6.57, 23.48], [0.957, 9.331, 21.71], [2.707, 3.757, 23.532], [9.306, 8.246, 16.701], [6.204, 1.316, 23.466], [7.905, 5.419, 17.514], [2.707, 10.446, 21.989], [0.949, 1.361, 21.51], [6.209, 10.447, 21.993], [4.453, 1.356, 21.509], [6.226, 9.201, 16.059], [9.708, 10.45, 21.996], [9.708, 9.014, 23.527], [9.363, 7.95, 19.664], [4.458, 9.329, 21.704], [7.957, 1.36, 21.513], [4.458, 7.862, 23.099], [2.716, 9.421, 18.136], [7.98, 1.525, 19.403], [0.954, 2.608, 23.1], [0.913, 1.654, 19.276], [6.202, 3.757, 23.522], [8.015, 6.541, 19.393], [9.83, 9.228, 18.338], [9.693, 4.14, 17.988], [7.96, 7.863, 23.1], [9.686, 0.224, 19.862], [6.205, 5.197, 21.999], [2.705, 5.198, 22.005], [4.442, 6.352, 19.338], [5.567, 3.267, 16.064], [0.957, 7.865, 23.105], [9.705, 1.318, 23.47], [6.907, 7.781, 18.185], [2.666, 0.134, 19.852], [2.834, 5.504, 19.892], [9.707, 5.2, 22.006], [7.96, 6.609, 21.518], [4.316, 1.591, 19.445], [2.702, 2.581, 19.007], [4.318, 8.284, 18.636], [7.958, 4.083, 21.712], [7.961, 9.331, 21.707], [4.772, 5.276, 17.715], [2.707, 6.57, 23.476], [1.178, 8.117, 18.102], [2.703, 1.315, 23.46], [0.956, 4.084, 21.718], [6.21, 6.567, 23.47], [6.061, 9.59, 18.028], [6.227, 0.154, 19.843], [4.452, 4.08, 21.707], [7.955, 2.611, 23.1], [9.704, 3.76, 23.532], [6.332, 4.013, 17.664], [0.258, 5.525, 17.005], [0.953, 6.611, 21.522], [3.577, 0.861, 14.101], [9.533, 5.239, 19.717], [0.905, 6.41, 19.4], [7.531, 9.44, 11.117], [2.276, 1.172, 16.008], [4.141, 8.414, 14.839], [5.543, 2.363, 14.065], [9.267, 1.294, 16.416], [2.038, 2.216, 12.388], [8.017, 0.038, 17.929], [4.965, 5.897, 12.076], [5.718, 6.67, 15.168], [4.166, 5.116, 15.534], [0.86, 0.182, 17.825], [6.516, 4.149, 13.105]]}, "structure_after_r2SCAN": {"cell_angstrom": [10.5, 10.5, 29.0], "elements": "Si O O Si O O Si O O O O O O O O O O O Si Si O Si O O O O Si Si O O Si O O Si Si O Si O Si Si O O O O Si Si O O O O O O O Si Si O O O Si Si Si O O Si O O O Si O O O Si O O O O Hf O O O O Hf O O O O Hf O O O O O O Hf O Hf O O Hf O O O O Hf Hf Hf Hf Hf O Hf Hf Hf Hf O Hf Hf Hf O Hf O O O O Hf O Hf O O O O O O O O O O Hf O O Hf O Hf O O O O Na Na Ca Ca Ca Ca O O Ca O Ca O O", "tags": "001001101000110110010000100110111011001001111000011011011100100101110101111211211112112222121222212212221121211121221122111221112212122211222112111111111111111", "positions_angstrom": [[9.808, 4.388, 6.264], [6.827, 3.411, 8.057], [9.876, 7.048, 12.237], [0.954, 9.727, 6.711], [6.502, 7.398, 5.715], [0.205, 7.837, 14.5], [2.997, 4.499, 9.406], [2.878, 5.903, 8.619], [8.49, 7.4, 10.088], [0.759, 0.532, 5.725], [5.803, 4.938, 6.267], [9.678, 7.114, 7.719], [8.348, 5.081, 11.522], [4.963, 10.049, 10.986], [9.866, 4.404, 7.878], [4.879, 6.527, 10.045], [8.841, 1.121, 14.336], [4.779, 7.23, 7.552], [6.358, 0.833, 6.699], [9.838, 0.377, 13.374], [8.28, 4.0, 5.869], [10.03, 7.358, 6.156], [0.396, 3.266, 5.771], [7.738, 0.859, 7.598], [6.215, 4.155, 10.539], [0.888, 8.255, 6.03], [6.811, 3.658, 6.461], [9.305, 6.249, 11.005], [10.091, 1.126, 11.968], [4.859, 0.7, 7.415], [0.088, 4.197, 9.283], [4.037, 7.967, 12.432], [3.714, 3.903, 13.482], [3.263, 0.778, 7.849], [5.793, 3.276, 9.271], [3.07, 4.406, 11.06], [3.914, 7.117, 8.895], [10.159, 9.804, 7.733], [3.191, 3.188, 12.166], [6.037, 6.415, 6.91], [4.265, 3.652, 8.876], [0.905, 0.332, 13.936], [5.859, 1.691, 9.679], [1.612, 3.75, 9.065], [9.433, 7.889, 13.562], [0.844, 1.93, 6.576], [7.196, 6.24, 8.069], [6.655, 10.052, 5.718], [10.175, 5.834, 5.589], [2.518, 10.049, 11.858], [-0.026, 5.588, 10.115], [2.39, 1.992, 7.139], [3.257, 8.435, 9.725], [4.598, 1.042, 10.447], [7.415, 8.677, 6.112], [9.221, 9.415, 12.959], [9.882, 3.048, 10.144], [3.31, 0.967, 9.457], [9.21, 0.554, 8.245], [8.287, 7.394, 8.487], [2.256, 0.676, 13.019], [6.299, 2.237, 5.854], [8.869, 8.301, 5.468], [3.655, 8.98, 11.257], [10.222, 1.77, 7.775], [7.858, 2.391, 11.569], [4.367, 2.105, 11.669], [7.266, 3.906, 11.77], [7.6, 8.695, 7.754], [8.903, 0.576, 9.832], [2.43, 9.941, 7.379], [9.198, 1.822, 10.87], [7.872, 2.583, 17.576], [5.802, 2.431, 19.14], [6.001, 5.265, 19.844], [5.942, 8.78, 23.493], [7.059, 7.232, 15.962], [2.487, 9.357, 16.186], [2.444, 8.783, 23.495], [0.215, 2.459, 17.331], [8.041, 7.374, 14.18], [0.678, 7.005, 16.239], [2.481, 6.585, 15.717], [4.189, 6.378, 21.491], [9.443, 2.478, 19.562], [4.14, 0.177, 17.78], [4.187, 2.38, 23.067], [9.44, 6.342, 23.452], [0.691, 9.102, 21.682], [2.44, 3.528, 23.505], [9.043, 8.006, 16.71], [5.938, 1.087, 23.438], [7.631, 5.225, 17.448], [2.441, 10.217, 21.962], [0.683, 1.132, 21.482], [5.943, 10.218, 21.965], [4.186, 1.127, 21.481], [5.991, 8.948, 16.035], [9.442, 10.222, 21.968], [9.442, 8.785, 23.5], [9.107, 7.724, 19.652], [4.192, 9.1, 21.676], [7.691, 1.131, 21.486], [4.192, 7.634, 23.072], [2.461, 9.21, 18.107], [7.724, 1.304, 19.373], [0.688, 2.38, 23.072], [0.664, 1.435, 19.266], [5.935, 3.528, 23.495], [7.758, 6.32, 19.371], [9.573, 9.004, 18.335], [9.434, 3.926, 17.94], [7.693, 7.634, 23.072], [9.428, -0.001, 19.838], [5.939, 4.968, 21.971], [2.439, 4.969, 21.977], [4.179, 6.134, 19.318], [5.282, 3.048, 16.072], [0.691, 7.636, 23.077], [9.439, 1.089, 23.442], [6.636, 7.556, 18.171], [2.416, -0.098, 19.825], [2.572, 5.284, 19.849], [9.441, 4.972, 21.978], [7.694, 6.38, 21.49], [4.077, 1.352, 19.429], [2.465, 2.335, 18.971], [4.053, 8.067, 18.607], [7.691, 3.854, 21.685], [7.695, 9.103, 21.68], [4.52, 5.064, 17.698], [2.441, 6.341, 23.448], [0.93, 7.9, 18.091], [2.437, 1.086, 23.433], [0.69, 3.855, 21.69], [5.944, 6.338, 23.442], [5.806, 9.36, 17.995], [5.958, -0.079, 19.808], [4.186, 3.851, 21.68], [7.689, 2.382, 23.072], [9.438, 3.531, 23.504], [6.079, 3.801, 17.653], [-0.025, 5.316, 16.932], [0.687, 6.383, 21.494], [3.439, 0.843, 14.102], [9.266, 5.012, 19.664], [0.642, 6.186, 19.379], [7.48, 9.404, 11.156], [2.24, 1.043, 16.078], [3.919, 8.21, 14.854], [5.422, 2.294, 14.036], [9.12, 1.066, 16.426], [1.951, 2.167, 12.341], [7.766, -0.18, 17.902], [4.914, 5.853, 12.134], [5.497, 6.436, 15.1], [3.892, 4.929, 15.554], [0.603, -0.026, 17.804], [6.467, 4.068, 13.105]]}, "run_times": ["melt and quench of 2 cells with the learned potential PET-MAD, 64 runs (159 atoms): 2,047 to 5,089 s each on 4 vCPUs (AMD EPYC, Intel Xeon).", "r²SCAN relaxation, 128 runs (159 atoms): 94 to 1,174 s each on 16 vCPUs (AMD EPYC, Intel Xeon).", "HSE06 single point, 4 runs (159 atoms): 416 to 817 s each on 16 vCPUs (AMD EPYC, Intel Xeon)."]}